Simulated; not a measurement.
{"formula": "U3Ru4Al12", "space_group": "P6_3/mmc", "property": "Mössbauer parameters", "of": {"nucleus": "99Ru"}, "method": {"name": "r²SCAN", "program": "dft", "known_error": "In our tests its isomer shifts missed 11 measured ones by 0.06 mm/s on average, of a range of 1.9."}, "notes": ["The parameters are for atoms at rest. Velocities are for the γ ray of 89.4 keV. The coupling is eQVzz, for the excited level's tabulated quadrupole moment Q of +231 mb (Stone, IAEA, INDC(NDS)-0833, 2021). A site's number counts its element's sites in the structure's order.", "The hyperfine field rests on the calculated magnetic order, leaves out its orbital and dipolar parts, which can be as large, and isn't given as a value. In our tests on two oxides, with parallel spins, it was 0.9 and 2.9 times the measured one.", "The isomer shift is against Ru metal, from the density at the nucleus by a straight line that is fitted to the measured shifts of 11 sites. Four of those are complex ions, which we calculated in salts of our own choice. We haven't compared this nucleus's calculated couplings with measured ones.", "Spin–orbit coupling is left out, which can move the gradients at and beside U. In our tests it moved some heavy elements' by next to nothing, and Bi's in Bi₂Se₃ by over half.", "The gradients are those of the magnetic state, whose order, uneven filling of the orbitals or slight distortion can give a site a gradient or an asymmetry that the structure's symmetry forbids.", "A range runs over a site's atoms, which the magnetic state makes differ.", "The remaining notes are on the crystal's structure and ground state.", "A partly filled 5f shell has several states in r²SCAN, and a calculation can end in one that is up to 0.1 eV per atom above the lowest, with another gap and another ranking of the magnetic orders. In our tests, r²SCAN's volumes for metals with moments on uranium ran from 4% too small to 7% too large.", "DFT can miss strong correlation in the 5f bands of uranium, so the real states at the Fermi level may be quite different.", "r²SCAN can give a metal moments that are too large, or that the real one lacks, and can choose the wrong order."], "caution": "The crystal's structure or ground state is in some doubt; see the notes after the results.", "structure": {"cell": {"a": 8.821, "c": 9.428}, "sites": [["U", "6h", 0.1968, 0.3936, 0.25], ["Ru", "2a", 0, 0, 0], ["Ru", "6g", 0.5, 0, 0], ["Al", "2b", 0, 0, 0.25], ["Al", "4f", "1/3", "2/3", 0.011], ["Al", "6h", 0.562, 0.124, 0.25], ["Al", "12k", 0.1613, 0.3226, 0.5788]], "relaxed_in": "r²SCAN", "starting_structure": "a calculated one from the Open Quantum Materials Database"}, "values": {"sites": {"Ru1": {"isomer_shift_mm_per_s": -0.29, "quadrupole_coupling_mm_per_s": 0.25, "Vzz_1e21_V_per_m2": 3.18, "asymmetry": 0.05, "Vzz_axis": "along c (towards a neighbouring Al)", "contact_hyperfine_field_T": null}, "Ru2": {"isomer_shift_mm_per_s": -0.21, "quadrupole_coupling_mm_per_s": -0.38, "Vzz_1e21_V_per_m2": -4.85, "asymmetry": {"from": 0.27, "to": 0.32}, "contact_hyperfine_field_T": null}}, "mean_isomer_shift_mm_per_s": -0.23}, "ground_state": {"method": "r²SCAN", "program": "dft", "energy_above_hull_meV_per_atom": 8, "magnetic_order": "antiferromagnetic"}, "notes_on_the_results": {"notes": ["At Ru1 the calculation gives a contact hyperfine field of zero.", "At Ru2 the calculation gives a contact hyperfine field of size 0.0 to 1.5 T.", "By Löwdin's projections, Ru1's d orbitals hold 7.73 electrons, and dxy + dx²−y² − (dxz + dyz)/2 − dz² is +0.08, with z along the axis of Vzz; Ru2's d orbitals hold 7.52 electrons, and dxy + dx²−y² − (dxz + dyz)/2 − dz² is −0.02, with z along the axis of Vzz. These counts move charge from anions to cations, so they compare only between sites with like neighbours, and to about 0.03 electron. A positive imbalance makes Vzz more positive, but uneven p orbitals, which aren't counted, often outweigh it.", "The remaining notes are on the crystal's structure and ground state.", "The ground state's moments on uranium are the spins alone, without the orbital moments that spin–orbit coupling brings. The real moments on uranium, and their order, may be quite different, and in many such metals they vanish.", "In its magnetic order, a distortion shifts atoms by up to 0.05 Å, which is averaged out in the structure that is given."]}, "run_times": {"this_property": ["r²SCAN single point with electric field gradients, 2 runs (38 atoms, spin-polarised): 10 min (90 k-points) and 20 min (180 k-points) on 16 vCPUs (AMD EPYC).", "r²SCAN single point with electric field gradients, with its SCF unconverged (38 atoms, 90 k-points, spin-polarised): 13 min on 16 vCPUs (AMD EPYC).", "r²SCAN single point (38 atoms, 6×6×6 k-mesh, spin-polarised): 25 min on 16 vCPUs (AMD EPYC).", "Together these used 18 vCPU-hours."]}}